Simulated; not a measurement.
{"formula": "MoPd5Au2", "space_group": "I4/mmm", "property": "relaxed structure and formation energy", "method": {"name": "r²SCAN", "program": "dft", "known_error": "On alloys and other crystals with few anions or none in our tests, it missed measured formation enthalpies by 0.05 eV per atom and volumes by 1.5% on average. Its competing phases and elements may have used any of our builds. Put on one zero, their energies agreed within 0.13 meV per atom in nine of ten, but about one magnetic run in fifty ended in another state."}, "notes": ["A learned potential took the relaxation's first steps, and DFT finished it. No distortion of lower symmetry was looked for, except any that an order of spins or orbitals brings, so the crystal may be unstable against one.", "The values with spin–orbit coupling rest on a further run, with no atom moved and the spins started along c. All the others leave it out.", "The hull is built from a list of measured and predicted phases of these elements, in the same method. Most of those were relaxed by a learned potential and then loosely by DFT, which in a few left the potential's cell as it was.", "In our tests the cohesive energies of 22 transition metals missed by 0.4 eV per atom on average, and a compound carries its elements' errors in proportion.", "The states at the Fermi level are averaged over about 0.1 eV.", "A label such as Pd1 counts that element's sites, in the structure's order.", "The formation energy is relative to bcc Mo, fcc Pd (ferromagnetic in r²SCAN, unlike the real metal; the moments lower that metal by about 10 meV per Pd atom) and fcc Au.", "Our list of phases has no other structure of this formula, so none was compared.", "r²SCAN can give a metal moments that are too large, or that the real one lacks, and can choose the wrong order."], "values": {"formation_energy_eV_per_atom": -0.074, "energy_above_hull_meV_per_atom": 23, "cohesive_energy_eV_per_atom": 4.2, "band_gap_eV": 0.0, "states_at_fermi_level_per_eV_per_atom": 0.62, "unenhanced_sommerfeld_coefficient_mJ_per_K2_per_mol_of_atoms": 1.47, "density_g_per_cm3": 13.63, "volume_Å3_per_atom": 15.56, "magnetic_order": "antiferromagnetic", "kind_of_order_is_decided_in_this_method": true, "net_moment_μB_per_formula_unit": 0.0, "formation_energy_with_spin_orbit_eV_per_atom": -0.076, "band_gap_with_spin_orbit_eV": 0.0, "states_at_fermi_level_with_spin_orbit_per_eV_per_atom": 0.65, "dimensions_of_bonding": 3, "is_polar": false, "nearest_neighbours_Å": {"Mo–Pd": 2.72, "Pd–Pd": 2.72, "Au–Au": 2.81}, "neighbours": {"Mo": "12 Pd (8 at 2.72 and 4 at 2.81 Å) [cuboctahedron]", "Pd1": "8 Pd at 2.72 Å and 4 Mo at 2.81 Å [cuboctahedron]", "Pd2": "2 Mo at 2.72 Å, 6 Pd (2 at 2.72 and 4 at 2.81 Å) and 4 Au (2 at 2.85 and 2 at 2.92 Å) [cuboctahedron]", "Au": "4 Au at 2.81 Å and 8 Pd (4 at 2.85 and 4 at 2.92 Å) [cuboctahedron]"}, "shortest_distances_of_other_pairs_Å": {"Mo–Mo": 3.97, "Mo–Au": 3.99}, "lowest_mixture_of_other_formulas": [{"formula": "PdAu", "space_group": "I4_1/amd", "share_of_atoms": 0.5, "formation_energy_eV_per_atom": -0.111, "structure_is_from": "our own calculations"}, {"formula": "MoPd2", "space_group": "Immm", "share_of_atoms": 0.312, "formation_energy_eV_per_atom": -0.079, "structure_is_from": "the Materials Project"}, {"formula": "MoPd8", "space_group": "I4/mmm", "share_of_atoms": 0.188, "formation_energy_eV_per_atom": -0.092, "structure_is_from": "Alexandria"}], "energy_above_that_mixture_meV_per_atom": 23}, "structure": {"cell": {"a": 3.971, "c": 15.789}, "sites": [["Mo", "2a", 0, 0, 0], ["Pd", "2b", 0, 0, 0.5], ["Pd", "8g", 0, 0.5, 0.1176], ["Au", "4e", 0, 0, 0.2529]], "relaxed_in": "r²SCAN", "before_relaxation": {"source": "a calculated one from the Alexandria database", "space_group": "I4/mmm", "cell": {"a": 4.003, "c": 15.962}, "sites": [["Mo", "2a", 0, 0, 0], ["Pd", "2b", 0, 0, 0.5], ["Pd", "8g", 0, 0.5, 0.1172], ["Au", "4e", 0, 0, 0.2526]]}}, "run_times": {"relaxation_and_ground_state": ["The learned potential PET-MAD, first guess at the structure, which DFT may not use (8 atoms): 12 s on 4 vCPUs (AMD EPYC).", "r²SCAN single point, 6 runs (8 atoms): from 8 s (64 k-points, spin-polarised) to 31 s (800 k-points, spin-polarised) on 4 vCPUs (AMD EPYC), summing to 99 s.", "r²SCAN single point, 4 runs (spin-polarised): from 12 s (16 atoms, 196 k-points, light settings) to 37 s (16 atoms, 400 k-points) on 16 vCPUs (AMD EPYC), summing to 1.7 min.", "r²SCAN relaxation (8 atoms, 400 k-points, spin-polarised, 5 steps): 13 s on 16 vCPUs (AMD EPYC).", "r²SCAN single point (16 atoms, 288 k-points, spin-polarised, light settings): 80 s on 16 vCPUs (AMD EPYC).", "r²SCAN single point with band energies (16 atoms, 400 k-points, bands at 168 k-points, spin-polarised): 68 s on 16 vCPUs (AMD EPYC).", "r²SCAN single point with density of states (16 atoms, 90 k-points, 720-point k-mesh for the density of states, spin-polarised): 29 s on 16 vCPUs (AMD EPYC).", "r²SCAN+SOC single point with density of states (16 atoms, 90 k-points, 720-point k-mesh for the density of states): 1.7 min on 16 vCPUs (AMD EPYC).", "Together these used 1.9 vCPU-hours."]}}